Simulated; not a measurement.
{"formula": "Hf4PtAl", "space_group": "I422", "property": "Bader charges", "method": {"name": "r²SCAN, with Bader's analysis of the density", "program": "our DFT code", "known_error": "In our tests on over 100 crystals, our DFT code's and VASP's mean charges of an element differed by 0.01 e in the median, and by about 0.3 e at most, in perchlorates, where our DFT code's match a calculation with all the electrons."}, "notes": ["A Bader charge is not an oxidation state: in a salt it's usually smaller, and in an alloy it also counts how the atoms share the space.", "Our own script averages the atoms' charges, and gives any maximum of the density on a bond between two like atoms of a non-metal or metalloid to those atoms.", "Electrons between the atoms, as in an electride, count as an atom's unless the density has a maximum there.", "The values leave out spin–orbit coupling."], "structure": {"cell": {"a": 6.716, "c": 5.266}, "sites": [["Hf", "8j", 0.3444, 0.8444, 0.25], ["Pt", "2a", 0, 0, 0], ["Al", "2b", 0, 0, 0.5]], "relaxed_in": "r²SCAN", "starting_structure": "a calculated one from the Alexandria database"}, "values": {"mean_charges_e": {"Hf": 0.81, "Pt": -2.74, "Al": -0.5}, "mean_basin_volumes_Å3": {"Hf": 18.6, "Pt": 27.3, "Al": 17.0}}, "ground_state": {"method": "r²SCAN", "program": "our DFT code", "energy_above_hull_meV_per_atom": 56, "magnetic_order": "none"}, "run_times": {"this_property": ["Our DFT code, r²SCAN single point with Bader charges (6 atoms, 720 k-points): 37 s on 4 vCPUs (AMD EPYC)."]}}